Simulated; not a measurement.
{"formula": "Cs2K2NaReO6", "space_group": "C2/m", "property": "spin–orbit splittings at the band edges", "method": {"name": "r²SCAN with spin–orbit coupling", "program": "dft", "known_error": "In our tests on 11 semiconductors with no atom heavier than tellurium, r²SCAN's split-off energies were typically 5% under the measured ones (in Carrier and Wei, arXiv:cond-mat/0403409), while its gaps are usually too narrow, and its spin splittings have had only one test against measurement (Sakano et al., arXiv:1205.3005)."}, "notes": ["The bands, and so the gap, were made self-consistent with spin–orbit coupling, with no atom moved.", "The crystal has an inversion, which with time reversal keeps every level twofold, so no band's spins are split.", "Coordinates of k are in the reciprocal axes of the conventional cell.", "The remaining notes are on the crystal's structure and ground state.", "The gap in r²SCAN is typically 20 to 30% too narrow, by our tests."], "values": {"r²SCAN_gap_without_the_coupling_eV": 2.49, "r²SCAN_gap_with_the_coupling_eV": 2.45, "valence_top_at": "zone-boundary point k = (0, 1, 0)", "conduction_bottom_at": "zone-boundary point k = (0, 1, 0)", "valence_spin_splitting_meV": 0, "valence_spin_splitting_coefficient_α_eV_Å": 0, "conduction_spin_splitting_meV": 0, "conduction_spin_splitting_coefficient_α_eV_Å": 0}, "structure": {"cell": {"a": 6.363, "b": 11.287, "c": 6.784, "beta": 118.45}, "sites": [["Cs", "4g", 0, 0.3279, 0], ["K", "4h", 0, 0.1685, 0.5], ["Na", "2a", 0, 0, 0], ["Re", "2d", 0, 0.5, 0.5], ["O", "4i", 0.3256, 0, 0.6581], ["O", "8j", 0.2092, 0.3819, 0.6976]], "relaxed_in": "r²SCAN", "starting_structure": "a calculated one from the Open Quantum Materials Database"}, "ground_state": {"method": "r²SCAN", "program": "dft", "energy_above_hull_meV_per_atom": 38, "magnetic_order": "none"}, "notes_on_the_results": {"notes": ["Without the coupling, neither edge is a threefold level that lies clear of the other bands, so no split-off energy is given."]}, "run_times": {"this_property": ["r²SCAN+SOC single point with band energies (12 atoms, 48 k-points, with a search for the band edges over many further k-points): 17 s on 16 vCPUs (Intel Xeon)."]}}